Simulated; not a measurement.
{"formula": "Ba2Ca2Sb2Se", "space_group": "I4/mmm", "property": "relaxed structure and formation energy", "method": {"name": "r²SCAN+rVV10", "program": "dft"}, "notes": ["A learned potential took the relaxation's first steps, and DFT finished it. No distortion of lower symmetry was looked for, except any that an order of spins or orbitals brings, so the crystal may be unstable against one.", "The values with spin–orbit coupling rest on a further run, with no atom moved. All the others leave it out.", "The hull is built from a list of measured and predicted phases of these elements, in the same method. Most of those were relaxed by a learned potential and then loosely by DFT, which in a few left the potential's cell as it was.", "The formation energy is relative to bcc Ba, fcc Ca, rhombohedral Sb and trigonal Se.", "Our list of phases has no other structure of this formula, so none was compared.", "Without spin–orbit coupling, a narrow gap in r²SCAN+rVV10 of a compound of Sb, Te, Hg or Tl can be too wide as well as too narrow.", "With spin–orbit coupling a gap in r²SCAN+rVV10 is usually too narrow, so it needn't be nearer the real one than the gap without."], "values": {"formation_energy_eV_per_atom": -1.524, "energy_above_hull_meV_per_atom": 75, "cohesive_energy_eV_per_atom": 3.98, "band_gap_eV": 0.77, "gap_is_direct": false, "least_direct_gap_eV": 0.86, "density_g_per_cm3": 4.38, "volume_Å3_per_atom": 36.68, "magnetic_order": "none", "formation_energy_with_spin_orbit_eV_per_atom": -1.524, "band_gap_with_spin_orbit_eV": 0.66, "least_direct_gap_with_spin_orbit_eV": 0.67, "dimensions_of_bonding": 3, "is_polar": false, "nearest_neighbours_Å": {"Ca–Se": 2.67, "Ba–Se": 3.19, "Ca–Sb": 3.5}, "neighbours": {"Ba": "1 Se at 3.19 Å and 5 Sb (1 at 3.55 and 4 at 3.88 Å)", "Ca": "2 Se at 2.67 Å (180° apart) and 4 Sb at 3.50 Å", "Sb": "4 Ca at 3.50 Å and 5 Ba (1 at 3.55 and 4 at 3.88 Å)", "Se": "4 Ca at 2.67 Å and 2 Ba at 3.19 Å [SeCa₄Ba₂ octahedron]"}, "shortest_distances_of_other_pairs_Å": {"Ca–Ca": 3.77}, "lowest_mixture_of_other_formulas": [{"formula": "BaCa2Sb2", "space_group": "P-3m1", "share_of_atoms": 0.714, "formation_energy_eV_per_atom": -1.281, "structure_is_by_analogy": true}, {"formula": "BaSe", "space_group": "Fm-3m", "share_of_atoms": 0.286, "formation_energy_eV_per_atom": -2.395, "structure_is_from": "the Materials Project"}], "energy_above_that_mixture_meV_per_atom": 75}, "structure": {"cell": {"a": 5.336, "c": 18.031}, "sites": [["Ba", "4e", 0, 0, 0.1772], ["Ca", "4c", 0, 0.5, 0], ["Sb", "4e", 0, 0, 0.3741], ["Se", "2a", 0, 0, 0]], "relaxed_in": "r²SCAN+rVV10", "before_relaxation": {"source": "a calculated one from the Alexandria database", "space_group": "I4/mmm", "cell": {"a": 5.388, "c": 18.197}, "sites": [["Ba", "4e", 0, 0, 0.1773], ["Ca", "4c", 0, 0.5, 0], ["Sb", "4e", 0, 0, 0.3741], ["Se", "2a", 0, 0, 0]]}}, "notes_on_the_results": {"notes": ["No moments survive from a start with parallel spins.", "The band gap is indirect, from a point near k = (0.07, 0.07, 0) to the zone-boundary point k = (0, 0, 1). The least direct gap lies at the zone-boundary point k = (0, 0, 1). Here k is in the reciprocal axes of the conventional cell."], "on_the_method": {"known_error": "On compounds with a large volume per atom in our tests, it missed measured formation enthalpies by 0.06 eV per atom and volumes by 1.7% on average. Its competing phases and elements may have used any of our builds. Put on one zero, their energies agreed within 0.13 meV per atom in nine of ten, but about one magnetic run in fifty ended in another state."}}, "run_times": {"relaxation_and_ground_state": ["The learned potential PET-MAD, first guess at the structure, which DFT may not use (7 atoms): 14 s on 4 vCPUs (AMD EPYC).", "r²SCAN+rVV10 single point, 2 runs (7 atoms): 7 s (75 k-points) and 9 s (36 k-points, spin-polarised) on 4 vCPUs (AMD EPYC).", "r²SCAN+rVV10 relaxation (7 atoms, 64 k-points, 6 steps): 19 s on 4 vCPUs (AMD EPYC).", "r²SCAN+rVV10 relaxation (7 atoms, 147 k-points, 2 steps): 6 s on 16 vCPUs (AMD EPYC).", "r²SCAN+rVV10 single point with band energies, 2 runs (7 atoms, 100 k-points): 9 s (bands at 10 k-points) and 19 s (bands at 55 k-points) on 4 vCPUs (AMD EPYC).", "r²SCAN+rVV10+SOC single point with band energies, 2 runs (7 atoms, 75 k-points): 9 s (bands at 9 k-points) and 13 s (with a search for the band edges over many further k-points) on 16 vCPUs (AMD EPYC).", "Together these used 13 vCPU-minutes."]}}